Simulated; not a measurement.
{"formula": "InNpO4", "space_group": "Cmmm", "property": "magnetic ground state among collinear orders", "method": {"name": "r²SCAN", "program": "dft", "known_error": "On compounds of Ce, Yb and the actinides in our tests, it told rightly whether a magnet has a net moment or is an antiferromagnet in 29 of 41, and gave moments to 30 of 43 that have no magnetic order."}, "notes": ["The moments are spins alone, and a site's is that within a sphere whose radius is about 0.4 of its atom's shortest bond.", "A label such as O1 counts that element's sites, in the structure's order.", "The values with spin–orbit coupling rest on a further run, with no atom moved and the spins started along c. All the others leave it out. A small change in an actinide's spin doesn't show that the coupling matters little.", "A partly filled 5f shell has several states in r²SCAN, and a calculation can end in one that is up to 0.1 eV per atom above the lowest, with another gap and another ranking of the magnetic orders.", "The moments on neptunium are the spins alone, without the orbital moment, which opposes the spin and is usually as large or larger. The real moments on neptunium, and their order, may be quite different, or they may vanish.", "r²SCAN puts the filled 5f levels of neptunium too high and the empty ones too low, so the real gap may be much wider than r²SCAN's, as it was by 1.5 to 2 eV in our tests of three dioxides."], "caution": "Some of these results are doubtful; see the notes after them.", "structure": {"cell": {"a": 6.832, "b": 6.907, "c": 3.492}, "sites": [["In", "2a", 0, 0, 0], ["Np", "2c", 0.5, 0, 0.5], ["O", "4h", 0.1994, 0, 0.5], ["O", "4i", 0, 0.3074, 0]], "relaxed_in": "r²SCAN", "starting_structure": "a calculated one from the Alexandria database"}, "values": {"magnetic_order": "antiferromagnetic", "kind_of_order_is_decided_in_this_method": true, "net_moment_μB_per_formula_unit": 0.0, "site_moments_μB": {"Np": [1.79, -1.79], "O1": [0.07, -0.07], "O2": [0.03, -0.03]}, "with_spin_orbit": {"sizes_of_spin_moments_μB": {"Np": 1.66}}, "without_it_on_the_same_k_points": {"sizes_of_spin_moments_μB": {"Np": 1.79}}, "list_of_orders_from_another_structure_or_filling": [{"order": "the ground state's order (spins opposed in none of the Np–Np pairs at 3.48 Å, half at 4.87 Å and all at 6.86 Å)", "energy_meV_per_magnetic_atom": -102}, {"order": "spins opposed in all of the Np–Np pairs at 3.48 Å, half at 4.87 Å and all at 6.86 Å", "energy_meV_per_magnetic_atom": -66}, {"order": "spins opposed in none of the Np–Np pairs at 3.48 Å, half at 4.87 Å and none at 6.86 Å", "energy_meV_per_magnetic_atom": -20}, {"order": "spins opposed in all of the Np–Np pairs at 3.48 Å, none at 4.87 Å and none at 6.86 Å", "energy_meV_per_magnetic_atom": -3.8}, {"order": "parallel spins", "energy_meV_per_magnetic_atom": 0}]}, "ground_state": {"method": "r²SCAN", "program": "dft", "energy_above_hull_meV_per_atom": 37}, "notes_on_the_results": {"notes": ["By their coarse meshes of k-points, the list's energies can be several meV off.", "Spins are parallel out to 3.49 Å, and opposed in half of the Np–Np pairs at 4.86 Å and in half at 5.98 Å. The spins form alternating (110) layers, 4.9 Å apart.", "This is the lowest state found from nine collinear starts. The list's distances and energies, per Np, are from rougher runs with fewer k-points, on the structure to which parallel spins first relaxed. With the two compared states relaxed and with the full k-points, this state lies 2.6 meV per Np below parallel spins. The list leaves out further states, from −2.0 up. In the list, the states at −20 and 0 are metals.", "Parallel spins gain 88 meV per Np by a distortion that changes the crystal's symmetry, to which an opposed order led, and the comparison allows for that. Much of that gain may come from another filling of the f orbitals, and not from the atoms' moves.", "In its magnetic order, a distortion strains the crystal by up to 0.7% and shifts atoms by up to 0.07 Å, which is averaged out in the structure that is given.", "The list is from before parallel spins gained 88 meV per Np, so its differences hold much of that gain, and aren't couplings of the spins."]}}